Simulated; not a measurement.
{"formula": "MgHg2S3", "space_group": "Imm2", "property": "lattice thermal conductivity", "of": {"temperature_K": 600}, "method": {"name": "the phonons' Boltzmann equation with three-phonon, four-phonon and isotope scattering, and wave-like tunnelling between branches, on forces from r²SCAN+rVV10", "program": "The DFT code, phono3py 4.13 and FourPhonon 1.3, with our own scripts for the force constants", "known_error": "In our tests near 300 K, some in PBEsol, crystals that were too anharmonic for this method or had imaginary modes came out at 0.3 to 4 times the measured value."}, "notes": ["Mg and Hg are ordered here on sites with like surroundings, over which a real sample may mix them at random. The conductivity is the ordered model's. Scattering by disorder is left out, so the disordered alloy's may be several times lower, above all where it mixes unlike masses.", "Wavevectors q are in the reciprocal axes of the conventional cell.", "The values leave out spin–orbit coupling.", "The remaining notes are on the crystal's structure and ground state.", "Without spin–orbit coupling, a narrow gap in r²SCAN+rVV10 of a compound of Sb, Te, Hg or Tl can be too wide as well as too narrow."], "caution": "Some of these results are doubtful; see the notes after them.", "values": {"conductivity_W_per_m_K": null}, "structure": {"cell": {"a": 4.125, "b": 12.313, "c": 5.781}, "sites": [["Mg", "2a", 0, 0, 0], ["Hg", "4d", 0, 0.3348, 0.0057], ["S", "2b", 0, 0.5, 0.2739], ["S", "4d", 0, 0.161, 0.2455]], "relaxed_in": "r²SCAN+rVV10", "starting_structure": "a calculated one from the Alexandria database"}, "ground_state": {"method": "r²SCAN+rVV10", "program": "dft", "energy_above_hull_meV_per_atom": 54, "magnetic_order": "none"}, "notes_on_the_results": {"notes": ["The conductivity isn't settled, since in displacements as large as thermal motion's at 600 K the cubic forces are 37.1% of the harmonic ones, and we trust force constants of the lattice at rest only up to 30%. The fitted force constants give no imaginary phonon.", "Its phonons' widths are on average 19.2% of their frequencies, counting none as over 100%, where we trust this perturbation theory only up to 8%. Without four-phonon scattering, whose calculated rates are unsure once they are so high, the mean width would be 8.2%. The solution itself came to 0.52 W/(m K), as a mean over directions. That and the figures below may be far off, and count as no values. In our tests, crystals that were too anharmonic mostly came out at 0.4 to 0.9 times their measured conductivities, but CuI at 4 times. The force constants were fitted to the forces in 244 randomly displaced supercells, with Born charges found by perturbation theory with r²SCAN.", "By direction, the solution came to 0.81 W/(m K) along a, 0.34 along b and 0.40 along c.", "The heat capacity is 1.66 MJ/(m³ K). In displacements as large as classical thermal motion's, the cubic forces are 37% of the harmonic ones. The strongest bonds set that figure, which says little of a loosely held atom. Over all the modes, most of which carry little heat, the phonons' widths are on average 19.2% of their frequencies, and would be 8.2% without four-phonon scattering. Four-phonon collisions make 46% of the scattering of those that carry the heat.", "Half of the heat is carried by phonons below 87 cm⁻¹, and nine tenths below 165, in a spectrum that reaches 376 and whose widest gap runs from 294 to 329. Half is carried by free paths of over 2.7 nm, in modes that hold 1.6% of the heat capacity. Half is carried by phonons that are faster than 2.0 km/s, and half by those that live longer than 0.83 ps. These medians follow whichever modes still carry the heat, so more scattering can raise them. Those figures are of the mean over directions. In the worst one, half of the heat is carried by modes that hold 0.24% of the heat capacity, and the carriers' velocities have a median component that way of 1.1 km/s, and their lifetimes a median of 1.6 ps. In the best, those are 1.3%, 3.0 km/s and 0.76 ps.", "By frequency, in steps of 25 cm⁻¹ from zero, the shares of the heat are 30, 8, 8, 15, 18, 10, 3, 2, 1 and 2%, with 4% above 250. By branch, counted from the lowest at each wavevector, the first 6 carry 13, 13, 4, 7, 3 and 4%, and the other 12 together 56%.", "These are the 8 modes with the largest shares of the heat on this mesh of 2,210 wavevectors, each with its number of equivalent wavevectors, its frequency, speed and lifetime, and their joint share: branch 2 at q = (0, 0, 1/13), ×2, 8 cm⁻¹, 1.7 km/s, 46 ps, 1.9%; branch 2 at q = (1/17, 0, 0), ×2, 10 cm⁻¹, 2.0 km/s, 27 ps, 1.6%; branch 1 at q = (1/17, 0, 1/13), ×4, 9 cm⁻¹, 1.8 km/s, 19 ps, 1.6%; branch 1 at q = (0, 1/5, 1/13), ×4, 9 cm⁻¹, 1.4 km/s, 28 ps, 1.6%; branch 1 at q = (0, 0, 1/13), ×2, 7 cm⁻¹, 1.6 km/s, 40 ps, 1.4%; branch 4 at q = (1/17, 0, 1/13), ×4, 25 cm⁻¹, 3.3 km/s, 4.7 ps, 1.3%; branch 1 at q = (1/17, 1/5, 1/13), ×8, 9 cm⁻¹, 1.3 km/s, 15 ps, 1.2%; branch 2 at q = (0, 1/5, 0), ×2, 11 cm⁻¹, 1.9 km/s, 17 ps, 1.1%. The modes nearest Γ also stand for the longer waves that the mesh misses, so their shares, and those of the lowest frequencies, depend on the mesh. The four-phonon rates are sampled at random, so the lifetime and share of a mode that is scattered mostly that way can be far off.", "It would be 90% higher without four-phonon scattering, the same with one isotope of each element, and the same by relaxation times, which treat every collision as resisting the flow. Tunnelling between modes gives 42% of it, or 0.21 W/(m K), which is left out of the shares of the heat above. Our own correction for the longest sound waves, which phono3py's mesh samples poorly, gives 5% of the conductivity. In grains of 100 nm, whose walls scatter every phonon, it is 0.49 W/(m K), or 94% as much. Of the heat in those grains, tunnelling aside, half is carried below 89 cm⁻¹ and nine tenths below 174, and the lowest three branches carry 25%. With the bulk crystal's tunnelling, the conductivity within such a grain is 0.78 W/(m K) along a, 0.33 along b and 0.36 along c. Tunnelling isn't calculated again for the mean values without four-phonon scattering, with one isotope of each element and in grains, but is held at 0.21 W/(m K).", "By the fitted force constants, the lowest optical mode at Γ is 23 cm⁻¹, moving the atoms mostly along a, with 94% of its kinetic energy on Hg; and the lowest mode of the waves that double the cell, at q = (0, 1/2, 1/2), is 20 cm⁻¹, moving the atoms mostly along a, with 93% of its kinetic energy on Hg. Under 40 cm⁻¹ the fit can be off by tens of cm⁻¹, and can hide a weak instability.", "At 600 K its phonons are strongly damped. Heat then also shifts their frequencies, which is left out, and can change the value by a third or more.", "Its harmonic spectrum, by frozen waves, leaves it unsettled whether any mode is imaginary."]}, "run_times": {"this_property": ["Drawing of randomly displaced supercells: 1 s on 4 vCPUs (AMD EPYC).", "r²SCAN+rVV10 single point, 86 runs: from 7 s (30 atoms, 12 k-points) to 26 s (30 atoms, 32 k-points) on 16 vCPUs, summing to 15 min.", "r²SCAN+rVV10 single point, 162 runs: from 10 s (18 atoms, 18 k-points) to 43 s (24 atoms, 12 k-points) on 4 vCPUs (AMD EPYC), summing to 53 min.", "r²SCAN DFPT permittivity and Born charges with their ground state (6 atoms, 144 k-points, 972-point k-mesh for the density and further k-points of its own for the field's response): 2.5 min on 4 vCPUs (Intel Xeon 6975P-C).", "phono3py and FourPhonon, phonon Boltzmann transport with three-phonon scattering and randomly sampled four-phonon processes, after a fit of force constants to given forces (6 atoms, 2,210 three-phonon q-points): 5.5 min on 16 vCPUs (Intel Xeon).", "Together these used 9.1 vCPU-hours."]}}